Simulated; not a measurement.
{"formula": "CeCuInS3", "space_group": "Cmcm", "property": "electric field gradients and quadrupole couplings", "method": {"name": "r²SCAN", "program": "dft", "known_error": "In our tests on 74 crystals, 83 quadrupole couplings of various elements lay typically 10% from the measured ones, and within 25% four times in five, though small ones can be far off."}, "notes": ["The gradients are for atoms at rest. Vzz is the tensor's principal value of largest size. A coupling is the size of eQVzz/h, for the isotope's tabulated quadrupole moment Q (Stone, IAEA, INDC(NDS)-0833, 2021). A site's number counts its element's sites in the structure's order.", "Spin–orbit coupling is left out, which can move the gradients at and beside Ce and In. In our tests it moved some heavy elements' by next to nothing, and Bi's in Bi₂Se₃ by over half.", "The remaining notes are on the crystal's structure and ground state.", "r²SCAN leaves the 4f electron of trivalent Ce at the Fermi level, which can make an insulator a metal. A partly filled 4f shell has several states in r²SCAN, and a calculation can end in one that is up to 0.1 eV per atom above the lowest.", "r²SCAN puts Cu's and Ag's filled d levels too high, so such a compound's gap is typically 0.6 to 1.1 eV too narrow, and can close."], "caution": "Some of these results are doubtful; see the notes after them.", "values": {"sites": {"Ce": {"Vzz_1e21_V_per_m2": null}, "Cu": {"Vzz_1e21_V_per_m2": -0.64, "asymmetry": 0.36, "Vzz_axis": "along c", "isotope": "63Cu", "quadrupole_coupling_size_MHz": 3.4, "highest_NQR_line_MHz": 1.74}, "In": {"Vzz_1e21_V_per_m2": 1.81, "asymmetry": 0.07, "isotope": "115In", "quadrupole_coupling_size_MHz": 33.8, "highest_NQR_line_MHz": 5.63}, "S1": {"Vzz_1e21_V_per_m2": -5.19, "asymmetry": 0.85, "isotope": "33S", "quadrupole_coupling_size_MHz": 8.72, "highest_NQR_line_MHz": 4.85}, "S2": {"Vzz_1e21_V_per_m2": 3.92, "asymmetry": 0.47, "isotope": "33S", "quadrupole_coupling_size_MHz": 6.58, "highest_NQR_line_MHz": 3.41}}}, "structure": {"cell": {"a": 3.985, "b": 13.763, "c": 10.438}, "sites": [["Ce", "4a", 0, 0, 0], ["Cu", "4c", 0, 0.4674, 0.25], ["In", "4c", 0, 0.7468, 0.25], ["S", "4c", 0, 0.063, 0.25], ["S", "8f", 0, 0.3742, 0.0681]], "relaxed_in": "r²SCAN", "starting_structure": "a calculated one from the Alexandria database"}, "ground_state": {"method": "r²SCAN", "program": "dft", "energy_above_hull_meV_per_atom": 126, "magnetic_order": "none"}, "notes_on_the_results": {"notes": ["In 10²¹ V/m², Vzz comes out as +5.94 (asymmetry 0.62) at Ce. That isn't given as a value, since the f shell may be partly filled, and this calculation can't be relied on for which of its orbitals are filled.", "By Löwdin's projections, Cu's d orbitals hold 9.70 electrons, and dxy + dx²−y² − (dxz + dyz)/2 − dz² is +0.05, with z along the axis of Vzz. These counts move charge from anions to cations, so they compare only between sites with like neighbours, and to about 0.03 electron. A positive imbalance makes Vzz more positive, but uneven p orbitals, which aren't counted, often outweigh it.", "Where the asymmetry is near 1, Vzz's sign and axis say little.", "The remaining notes are on the crystal's structure and ground state.", "Its Ce comes out tetravalent, with no moment, which is doubtful in a compound without N, O, F or Cl: in our tests Ce was trivalent in all 30 such compounds that had a gap and a measured structure, though most of their formulas ask for that. So the real crystal, if it exists, may have moments on Ce, and then a narrower gap or none, whatever the method's usual error."]}, "run_times": {"this_property": ["r²SCAN single point with electric field gradients (12 atoms, 144 k-points): 94 s on 4 vCPUs (Intel Xeon).", "r²SCAN single point (12 atoms, 144 k-points): 1.7 min on 4 vCPUs (Intel Xeon).", "Together these used 13 vCPU-minutes."]}}